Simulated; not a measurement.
{"material": "amorphous SiO₂/largely crystalline HfO₂ with an oxide layer of 50% Lu and 50% Nb, at 3.6×10¹⁴ cations/cm²", "family": "thinner and thicker dipole layers between amorphous silica and largely crystalline hafnia", "design": {"dopant": "Lu", "codopant": "Nb", "share": 50, "cations": 4}, "added_cations_1e14_per_cm2": {"Lu": 1.81, "Nb": 1.81}, "method": "Learned potentials made this structure. NEP89 quenched the two films, and PET-MAD relaxed them, and then, with every mass set to 25 u, melted the middle of the stack at 5000 K, held it at 3200 K for 4.5 ps, cooled it to 1400 K in 9 ps and then to 100 K, and relaxed it. r²SCAN at 500 eV (PAW, Γ point, dipole correction) then relaxed it for up to 12 steps, towards 0.12 eV/Å. Atoms tagged 0 stayed where the potentials put them, and those tagged 2 moved as one body. The undoped stacks' and crystalline oxides' values were calculated beforehand in the DFT code, with the same PAW files. A threshold shift is the vacuum step of a blank, which is the same stack with a layer of HfO₂, less this stack's. The blank's layer has as many cations as this one. What HSE06 adds to the blank is taken from a blank with eight. No cell was tested for whether bonds still join the silica to the hafnia.", "check_against_measurements": "At this dose the method failed its check. With La, Al and Y, mean shifts from the blank were 0.165 V off, where predicting no shift gives 0.166, though the three came out in the measured order. From the stack with no layer, which wasn't the check's zero, they were 0.05 V off. The measured values were interpolated or scaled from other doses, and the other elements and quantities are unchecked at this one. No measured shift was compared for Lu. No measured shift was compared for Nb.", "limits": "There is no silicon channel, gate metal or fixed charge, and the layer was put at the interface by hand. The potentials have no explicit long-range electrostatics. PET-MAD's energies favour large dipoles more than r²SCAN's do, so it probably exaggerates differences between layers. The slab's free faces can set its gap. The melt's height is fixed by an assumed volume for each oxide, which the added thickness mostly repeats.", "note": "This is one small glass. Its step scatters from glass to glass by 0.6 to 1.2 V, depending on the layer, so only the mean of many is a prediction. A state's shares are as the DFT code divides it among the atoms, and another division would give other shares.", "zero_of_the_shifts": "The blank only adds HfO₂ to HfO₂, which should shift nothing, yet its vacuum step lies 0.21 ± 0.05 V from that of the stack with no layer, for an unknown cause. So the zero of these shifts is unsure by about that much, and those from the blank were mostly more negative than the measured ones. This layer's mean shift is negative from the blank and positive from the stack with no layer, so the calculation doesn't show which way it moves a threshold.", "threshold_shift_of_all_cells_V": {"mean": -0.045, "standard_error": 0.076, "cells": 127, "mean_from_the_stack_with_no_layer": 0.175}, "r2SCAN": {"vacuum_step_hafnia_less_silica_eV": -1.028, "slab_gap_eV": 3.292, "highest_filled_state_shares": {"O": 0.95, "Si": 0.0, "Hf": 0.05, "Lu": 0.0, "Nb": 0.0}, "lowest_empty_state_shares": {"O": 0.34, "Si": 0.0, "Hf": 0.07, "Lu": 0.01, "Nb": 0.59}, "threshold_shift_V": -0.315, "largest_force_left_eV_per_angstrom": 0.087, "dopants": {"Lu": {"effective_coordination_number": 5.05, "oxygen_bond_angstrom": 2.226, "share_of_its_oxygens_on_Si": 0.5, "share_of_its_oxygens_on_Hf": 0.58}, "Nb": {"effective_coordination_number": 5.24, "oxygen_bond_angstrom": 1.959, "share_of_its_oxygens_on_Si": 0.17, "share_of_its_oxygens_on_Hf": 0.75}}, "Si_O_Si_bridges": 44, "oxygens_on_one_Si": 8, "O_O_bonds": 0}, "structure_from_the_learned_potentials": {"cell_angstrom": [10.5, 10.5, 28.0], "elements": "O O O O O Si Si O Si Si Si O Si Si O O O Si O Si Si O O Si Si Si O O O O O Si O O O O O O O O Si O O O Si O O O O O O O O Si O O O Si Si O Si Si Si O Si O Si O O O O O Hf O O O Hf O Hf O O O O O O O Hf O O O Hf Hf O O O O Hf O O O O O O Hf Hf O Hf O Hf O O Hf O O Hf Hf O O Hf O Hf O Hf O Hf O Hf O O Hf O Hf O O Hf O O O O O O O Hf Hf Lu Lu Nb Nb O O O O O O O O", "tags": "101011000000111100101101001100010011001110100001010111001011010010110110211222221212112212212221212111111112222111222112211211122212121221211211111111111111", "positions_angstrom": [[10.268, 8.053, 11.421], [6.463, 9.793, 5.299], [8.308, 5.152, 12.651], [7.145, 3.904, 5.68], [5.652, 5.083, 12.643], [9.397, 0.742, 9.069], [5.062, 9.721, 6.137], [4.737, 3.018, 6.223], [2.286, 0.317, 6.216], [1.471, 7.931, 7.485], [6.609, 5.971, 8.572], [3.157, 4.156, 7.953], [1.856, 5.354, 12.094], [9.399, 4.153, 11.986], [1.203, 8.035, 9.073], [3.055, 4.415, 12.896], [5.326, 6.929, 8.197], [5.747, 4.28, 6.414], [7.264, 1.129, 13.965], [3.699, 2.698, 7.412], [0.62, 8.853, 10.347], [4.732, 3.194, 11.015], [3.79, 0.089, 5.58], [4.612, 3.865, 12.478], [8.681, 3.822, 6.247], [6.807, 9.943, 8.566], [10.15, 10.055, 9.825], [4.558, 8.521, 11.358], [4.597, 8.189, 6.027], [6.177, 4.528, 7.965], [0.676, 4.201, 8.591], [3.934, 2.051, 10.157], [8.748, 3.639, 7.867], [8.982, 10.395, 5.36], [9.175, 4.439, 10.388], [6.477, 6.365, 10.162], [1.889, 9.407, 6.928], [8.011, 6.479, 7.851], [9.862, 2.126, 9.74], [7.744, 0.678, 9.095], [2.143, 4.123, 9.278], [4.516, 2.015, 8.631], [1.85, 6.772, 12.78], [9.978, 0.842, 7.576], [9.97, 1.032, 5.96], [5.452, 10.163, 7.676], [8.366, 7.775, 5.537], [2.418, 2.659, 9.994], [2.732, 6.909, 7.233], [1.999, 9.428, 11.056], [0.962, 0.732, 5.352], [3.207, 10.123, 13.279], [4.02, 0.619, 10.924], [3.46, 9.735, 11.63], [9.45, 2.54, 5.6], [2.49, 1.681, 7.09], [6.785, 7.496, 12.269], [7.912, 9.303, 5.878], [6.029, 7.849, 10.86], [6.575, 9.011, 9.873], [9.066, 6.73, 6.591], [6.964, 5.996, 12.962], [4.341, 6.862, 6.888], [4.889, 5.607, 5.983], [1.816, 0.232, 14.169], [9.337, 5.275, 5.91], [9.748, 3.613, 9.126], [4.17, 0.156, 16.87], [0.046, 7.358, 6.922], [2.285, 5.218, 10.488], [9.168, 2.593, 12.457], [7.828, 9.237, 7.511], [9.662, 9.428, 21.161], [1.247, 7.197, 17.396], [4.06, 6.074, 18.905], [0.275, 0.678, 20.882], [6.994, 7.677, 22.252], [5.842, 2.428, 22.691], [4.403, 2.426, 21.172], [3.034, 9.419, 22.634], [10.066, 6.727, 14.796], [0.59, 5.928, 22.697], [0.446, 4.546, 12.328], [5.843, 5.931, 22.691], [6.848, 5.97, 18.864], [4.214, 2.208, 19.021], [6.994, 4.178, 22.257], [3.033, 5.922, 22.645], [2.29, 1.664, 14.694], [0.276, 4.176, 20.885], [9.659, 2.428, 21.164], [0.229, 9.301, 17.143], [2.997, 0.676, 20.686], [5.522, 4.176, 20.876], [3.034, 2.418, 22.65], [9.152, 7.968, 16.822], [9.661, 5.928, 21.16], [9.57, 2.45, 18.837], [0.59, 2.425, 22.701], [6.68, 0.811, 17.048], [1.66, 1.765, 17.633], [1.694, 9.511, 18.469], [9.316, 4.313, 16.955], [5.606, 2.408, 17.654], [3.124, 3.594, 15.089], [6.896, 9.418, 18.638], [7.802, 8.131, 15.206], [5.524, 7.674, 20.866], [4.405, 5.924, 21.171], [3.0, 7.664, 20.686], [8.281, 2.432, 22.629], [8.083, 7.592, 18.614], [7.129, 2.438, 18.978], [1.266, 4.174, 16.008], [1.742, 7.673, 22.271], [1.741, 4.173, 22.277], [8.25, 4.178, 20.672], [0.491, 0.185, 13.212], [8.036, 4.312, 18.595], [8.25, 0.682, 20.672], [6.991, 0.678, 22.255], [9.411, 6.001, 18.949], [2.966, 0.648, 18.534], [8.281, 9.428, 22.622], [5.273, 5.957, 17.305], [1.326, 9.632, 15.347], [8.198, 0.669, 18.554], [2.998, 4.166, 20.693], [0.591, 9.426, 22.699], [4.407, 9.424, 21.163], [6.387, 4.195, 17.229], [1.743, 0.674, 22.273], [9.658, 0.522, 17.091], [0.278, 7.678, 20.877], [0.104, 5.824, 16.416], [5.842, 9.428, 22.685], [8.282, 5.932, 22.624], [9.445, 9.355, 19.01], [8.252, 7.676, 20.67], [4.21, 9.374, 19.038], [9.748, 2.026, 15.098], [5.52, 0.678, 20.87], [10.49, 2.517, 16.966], [2.884, 7.729, 18.554], [5.227, 0.92, 14.702], [0.33, 8.179, 13.399], [9.086, 1.094, 13.715], [5.529, 9.343, 17.256], [6.133, 9.4, 15.38], [4.208, 7.858, 17.02], [4.689, 2.756, 13.626], [8.914, 9.44, 14.188], [4.484, 2.485, 16.018], [6.674, 7.541, 16.968], [7.07, 6.446, 14.51], [4.027, 5.118, 15.972]]}, "structure_after_r2SCAN": {"cell_angstrom": [10.5, 10.5, 28.0], "elements": "O O O O O Si Si O Si Si Si O Si Si O O O Si O Si Si O O Si Si Si O O O O O Si O O O O O O O O Si O O O Si O O O O O O O O Si O O O Si Si O Si Si Si O Si O Si O O O O O Hf O O O Hf O Hf O O O O O O O Hf O O O Hf Hf O O O O Hf O O O O O O Hf Hf O Hf O Hf O O Hf O O Hf Hf O O Hf O Hf O Hf O Hf O Hf O O Hf O Hf O O Hf O O O O O O O Hf Hf Lu Lu Nb Nb O O O O O O O O", "tags": "101011000000111100101101001100010011001110100001010111001011010010110110211222221212112212212221212111111112222111222112211211122212121221211211111111111111", "positions_angstrom": [[10.378, 8.055, 11.405], [6.463, 9.793, 5.299], [8.405, 5.173, 12.651], [7.145, 3.904, 5.68], [5.753, 5.05, 12.589], [9.409, 0.752, 9.073], [5.062, 9.721, 6.137], [4.737, 3.018, 6.223], [2.286, 0.317, 6.216], [1.471, 7.931, 7.485], [6.609, 5.971, 8.572], [3.157, 4.156, 7.953], [1.983, 5.358, 12.047], [9.503, 4.213, 11.951], [1.249, 8.063, 9.069], [3.18, 4.399, 12.807], [5.326, 6.929, 8.197], [5.747, 4.28, 6.414], [7.443, 1.079, 13.696], [3.699, 2.698, 7.412], [0.687, 8.889, 10.334], [4.805, 3.244, 10.879], [3.79, 0.089, 5.58], [4.711, 3.852, 12.358], [8.681, 3.822, 6.247], [6.807, 9.943, 8.566], [10.207, 10.093, 9.837], [4.651, 8.533, 11.358], [4.597, 8.189, 6.027], [6.177, 4.528, 7.965], [0.676, 4.201, 8.591], [3.948, 2.078, 10.131], [8.748, 3.639, 7.867], [8.982, 10.395, 5.36], [9.226, 4.505, 10.364], [6.503, 6.367, 10.158], [1.889, 9.407, 6.928], [8.011, 6.479, 7.851], [9.86, 2.144, 9.728], [7.758, 0.671, 9.099], [2.148, 4.125, 9.266], [4.516, 2.015, 8.631], [2.079, 6.777, 12.724], [9.978, 0.842, 7.576], [9.97, 1.032, 5.96], [5.452, 10.163, 7.676], [8.366, 7.775, 5.537], [2.425, 2.668, 10.009], [2.732, 6.909, 7.233], [2.091, 9.414, 11.072], [0.962, 0.732, 5.352], [3.428, 10.282, 13.179], [4.101, 0.622, 10.82], [3.575, 9.765, 11.566], [9.45, 2.54, 5.6], [2.49, 1.681, 7.09], [6.872, 7.471, 12.284], [7.912, 9.303, 5.878], [6.112, 7.838, 10.876], [6.634, 8.999, 9.875], [9.066, 6.73, 6.591], [7.037, 5.961, 12.976], [4.341, 6.862, 6.888], [4.889, 5.607, 5.983], [2.004, 0.338, 14.029], [9.337, 5.275, 5.91], [9.748, 3.629, 9.122], [4.673, 0.088, 16.5], [0.046, 7.358, 6.922], [2.352, 5.243, 10.433], [9.316, 2.651, 12.354], [7.828, 9.237, 7.511], [10.391, 9.424, 20.808], [1.816, 7.238, 17.083], [4.744, 6.08, 18.528], [1.004, 0.674, 20.528], [7.722, 7.674, 21.899], [6.571, 2.424, 22.338], [5.132, 2.422, 20.819], [3.763, 9.416, 22.281], [10.178, 6.745, 14.611], [1.319, 5.925, 22.344], [0.547, 4.621, 12.286], [6.572, 5.928, 22.338], [7.509, 5.958, 18.534], [4.926, 2.186, 18.678], [7.723, 4.175, 21.904], [3.762, 5.919, 22.292], [2.308, 1.753, 14.721], [1.004, 4.173, 20.532], [10.388, 2.425, 20.811], [0.817, 9.268, 16.977], [3.726, 0.673, 20.333], [6.252, 4.172, 20.522], [3.763, 2.415, 22.297], [9.695, 8.019, 16.579], [10.39, 5.925, 20.807], [10.209, 2.495, 18.512], [1.319, 2.422, 22.348], [7.232, 0.754, 16.753], [2.268, 1.889, 17.455], [2.384, 9.527, 18.169], [9.784, 4.244, 16.588], [6.231, 2.424, 17.253], [3.486, 3.598, 14.991], [7.563, 9.45, 18.371], [8.296, 8.014, 14.961], [6.253, 7.671, 20.513], [5.134, 5.92, 20.818], [3.729, 7.66, 20.332], [9.01, 2.428, 22.276], [8.653, 7.621, 18.325], [7.751, 2.432, 18.612], [1.703, 4.291, 15.858], [2.471, 7.67, 21.918], [2.47, 4.169, 21.924], [8.979, 4.174, 20.319], [0.723, 0.322, 13.04], [8.626, 4.279, 18.252], [8.979, 0.678, 20.319], [7.72, 0.675, 21.902], [10.105, 6.01, 18.421], [3.586, 0.703, 18.188], [9.01, 9.425, 22.269], [5.878, 5.974, 16.867], [1.663, 9.596, 15.074], [8.815, 0.682, 18.228], [3.727, 4.162, 20.34], [1.32, 9.422, 22.345], [5.136, 9.421, 20.81], [6.973, 4.208, 16.862], [2.472, 0.67, 21.92], [10.317, 0.528, 16.843], [1.007, 7.675, 20.524], [0.444, 5.904, 16.301], [6.572, 9.424, 22.332], [9.011, 5.928, 22.271], [10.117, 9.348, 18.72], [8.981, 7.672, 20.316], [4.906, 9.362, 18.684], [9.868, 2.013, 14.947], [6.25, 0.674, 20.517], [11.077, 2.531, 16.618], [3.536, 7.718, 18.184], [5.464, 0.781, 14.438], [0.63, 8.228, 13.314], [9.277, 1.103, 13.537], [6.136, 9.373, 16.97], [6.595, 9.341, 15.083], [4.785, 7.852, 16.64], [4.786, 2.666, 13.422], [9.214, 9.454, 13.964], [4.869, 2.417, 15.804], [7.245, 7.62, 16.752], [7.134, 6.37, 14.539], [4.517, 5.09, 15.696]]}, "run_times": ["melt and quench of 2 cells with the learned potential PET-MAD, 64 runs (156 atoms): 2,317 to 8,830 s each on 4 vCPUs (AMD EPYC, Intel Xeon).", "r²SCAN relaxation, 128 runs (156 atoms): 82 to 700 s each on 16 vCPUs (AMD EPYC, Intel Xeon).", "HSE06 single point, 4 runs (156 atoms): 394 to 645 s each on 16 vCPUs (AMD EPYC, Intel Xeon)."]}